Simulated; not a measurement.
{"material": "amorphous Ti₀.₉Y₀.₁O₁.₁₉N₀.₅₁ on SiGe₃", "family": "amorphous insulators on silicon, germanium and other cubic channels", "design": {"channel": "SiGe3", "host": "Ti", "guest": "Y", "share": 0.1, "nitrogen": 0.3}, "what": "one cell of amorphous Ti₀.₉Y₀.₁O₁.₁₉N₀.₅₁", "formula": "Ti36Y4N20O48", "method": "Quenched from the melt with the learned potential PET-MAD, which also gave the vibrations, and relaxed with its cell in r²SCAN (our DFT code). The gap with vibrations is from one snapshot, so its difference from the gap at rest is noisy. A gap is at Γ. It passes over one filled level for every 20 anions, and up to as many empty ones that are spread over fewer than ten atoms. Our DFT code is version 0.2.0, and VASP is version 6.6.1, in our patched build r10. PET-MAD gives forces in two ways, as the gradient of its energy and by a quicker direct prediction, which needn't agree with it. This cell was quenched with the gradient, and the glasses in the method's own check against measurements with the direct forces. The optical permittivity is from r²SCAN in VASP.", "check_against_measurements": {"summary": "This method failed its check, against internal photoemission from one group on 12 channels and photoemission from seven groups on silicon. Between channels, a change in the insulator's conduction edge over the channel's valence edge was 0.68 eV off (root mean square), where 0.5 was allowed and predicting no change gives 0.70. A change of insulator was 0.69 eV off for electrons, against 0.64, and 0.87 for holes, against 0.92. Without silica, both were about twice as far off as predicting no change. Against internal photoemission, the conduction edges of insulators other than silica lay 0.5 eV too low on silicon, on average, and 0.5 eV too high on germanium. Barriers for holes were 0.7 eV too high on average, and Al₂O₃'s and HfO₂'s on silicon 0.9 to 2.3 eV too high. Nine of the alloy channels weren't compared, SiGe among them. The channel's gap, which the barrier for electrons subtracts, is unchecked, as are the density, the permittivity and the bonds.", "properties": {}}, "caveats": ["By our own rule, a cell is partly crystallised if its cations' strongest Bragg peak is over half a perfect crystal's. Glassy ones have 0.15 to 0.4 of it, and some lie between.", "The hybrid's gaps of these glasses can miss those of real films by about 2 eV either way. Silica's is 9.9 eV against a measured 8.9 (Afanas'ev and Stesmans, 2000)."], "quench_ps": 13.8, "partly_crystallised": false, "density_g_cm3": 3.851, "optical_permittivity_zz": 6.278, "gap_ev": {"r2scan": 2.249, "hse06": 3.162, "dielectric_dependent_pbe0": 3.187, "dielectric_dependent_pbe0_with_vibrations": 2.922}, "cations": {"Ti": {"anions_around": 5.5, "median_bond_angstrom": 1.966}, "Y": {"anions_around": 6.75, "median_bond_angstrom": 2.302}}, "largest_force_left_ev_angstrom": 0.046, "structure_from_learned_potential": {"lattice_angstrom": [[11.09, 0.0, 0.0], [0.0, 11.09, 0.0], [0.0, 0.0, 11.09]], "sites_fractional": [["O", 0.4862, 0.2111, 0.5206], ["Ti", 0.2408, 0.7371, 0.8717], ["N", 0.4082, 0.3417, 0.971], ["O", 0.9127, 0.2762, 0.9393], ["Ti", 0.706, 0.4073, 0.6333], ["Ti", 0.3484, 0.5182, 0.3403], ["N", 0.1868, 0.6039, 0.3398], ["O", 0.8371, 0.1625, 0.2868], ["Ti", 0.0969, 0.8034, 0.3562], ["O", 0.9788, 0.4342, 0.3707], ["O", 0.2863, 0.3631, 0.4008], ["Y", 0.1948, 0.1148, 0.0358], ["Ti", 0.5521, 0.134, 0.6565], ["O", 0.5771, 0.4512, 0.7711], ["O", 0.6812, 0.2416, 0.931], ["O", 0.9461, 0.6594, 0.3385], ["Ti", 0.964, 0.9002, 0.1513], ["Ti", 0.3325, 0.2563, 0.5184], ["N", 0.0637, 0.7678, 0.8427], ["N", 0.5654, 0.541, 0.0333], ["O", 0.3268, 0.7578, 0.1571], ["O", 0.5937, 0.5104, 0.5284], ["O", 0.654, 0.7298, 0.4907], ["O", 0.6496, 0.9946, 0.3576], ["N", 0.0524, 0.7354, 0.5136], ["Ti", 0.4256, 0.8383, 0.0247], ["Ti", 0.0063, 0.6674, 0.9792], ["O", 0.4398, 0.6611, 0.3574], ["N", 0.6689, 0.2511, 0.6814], ["O", 0.5656, 0.2813, 0.132], ["N", 0.5218, 0.7073, 0.7018], ["O", 0.7486, 0.5895, 0.3481], ["O", 0.8145, 0.5954, 0.1049], ["Ti", 0.1455, 0.0725, 0.3608], ["Ti", 0.0576, 0.5671, 0.4492], ["Ti", 0.7933, 0.2391, 0.8081], ["O", 0.9418, 0.5402, 0.8913], ["N", 0.8062, 0.9152, 0.2072], ["O", 0.156, 0.322, 0.0483], ["O", 0.3544, 0.5023, 0.8175], ["Ti", 0.4478, 0.3464, 0.8014], ["O", 0.9457, 0.3597, 0.1474], ["Ti", 0.6229, 0.8317, 0.784], ["Y", 0.9409, 0.9323, 0.8709], ["O", 0.753, 0.353, 0.4741], ["N", 0.24, 0.8958, 0.3839], ["O", 0.7502, 0.3995, 0.241], ["O", 0.8504, 0.0912, 0.7785], ["Ti", 0.6585, 0.4565, 0.3723], ["Ti", 0.8306, 0.6977, 0.4702], ["O", 0.0528, 0.2145, 0.4037], ["Ti", 0.3657, 0.0357, 0.8346], ["Ti", 0.626, 0.8966, 0.4864], ["Ti", 0.0912, 0.7991, 0.6657], ["N", 0.8574, 0.1124, 0.5134], ["O", 0.0138, 0.0173, 0.0441], ["Ti", 0.8873, 0.2456, 0.4201], ["Ti", 0.0064, 0.3956, 0.9881], ["O", 0.6426, 0.9842, 0.6328], ["Ti", 0.2024, 0.6371, 0.1611], ["N", 0.0101, 0.952, 0.3237], ["O", 0.4112, 0.0227, 0.6672], ["Ti", 0.323, 0.9467, 0.5427], ["Ti", 0.5171, 0.6031, 0.8434], ["O", 0.0881, 0.7792, 0.1787], ["N", 0.4562, 0.8522, 0.4849], ["N", 0.8167, 0.8764, 0.4917], ["Ti", 0.8374, 0.9903, 0.6245], ["Ti", 0.3837, 0.8224, 0.3141], ["O", 0.3542, 0.5557, 0.5429], ["O", 0.2276, 0.1075, 0.8378], ["Ti", 0.8409, 0.9964, 0.3613], ["O", 0.5981, 0.8033, 0.0957], ["O", 0.2822, 0.8955, 0.9376], ["O", 0.3255, 0.336, 0.6659], ["Ti", 0.2589, 0.5102, 0.6664], ["Ti", 0.2565, 0.4492, 0.9655], ["Y", 0.7738, 0.2478, 0.1146], ["Ti", 0.4813, 0.4267, 0.1186], ["Ti", 0.6755, 0.6615, 0.0461], ["Ti", 0.5028, 0.6621, 0.5392], ["N", 0.4123, 0.7074, 0.9326], ["N", 0.1909, 0.6227, 0.9837], ["N", 0.4825, 0.1767, 0.8133], ["O", 0.9924, 0.9332, 0.6709], ["Ti", 0.6389, 0.9479, 0.1851], ["O", 0.7805, 0.8673, 0.7706], ["N", 0.8545, 0.3796, 0.718], ["Ti", 0.5238, 0.1862, 0.9969], ["N", 0.2009, 0.1436, 0.2323], ["N", 0.3106, 0.4894, 0.1647], ["O", 0.1341, 0.4224, 0.8571], ["O", 0.9066, 0.7984, 0.0179], ["Ti", 0.9547, 0.508, 0.7117], ["O", 0.5061, 0.4441, 0.2971], ["O", 0.0393, 0.5512, 0.1222], ["O", 0.4653, 0.9289, 0.2254], ["O", 0.1, 0.4865, 0.6039], ["Y", 0.1309, 0.3377, 0.2545], ["O", 0.2231, 0.6624, 0.7181], ["O", 0.2339, 0.8793, 0.6589], ["Ti", 0.8826, 0.5159, 0.2332], ["O", 0.6437, 0.0727, 0.086], ["O", 0.5246, 0.9191, 0.8803], ["O", 0.6655, 0.6937, 0.8817], ["O", 0.2584, 0.1082, 0.4988], ["O", 0.3977, 0.0773, 0.0122], ["N", 0.8683, 0.5942, 0.5974]]}, "structure_after_r2scan": {"lattice_angstrom": [[11.007, -0.001, 0.096], [-0.001, 11.156, 0.272], [0.096, 0.272, 10.988]], "sites_fractional": [["O", 0.4878, 0.2144, 0.519], ["Ti", 0.2428, 0.735, 0.8626], ["N", 0.4064, 0.3364, 0.9722], ["O", 0.9167, 0.252, 0.9403], ["Ti", 0.7135, 0.4186, 0.6289], ["Ti", 0.3481, 0.5188, 0.3484], ["N", 0.1914, 0.6077, 0.3455], ["O", 0.8408, 0.1646, 0.2805], ["Ti", 0.093, 0.8112, 0.3651], ["O", 0.98, 0.4401, 0.3596], ["O", 0.2814, 0.3643, 0.4084], ["Y", 0.1994, 0.1263, 0.0389], ["Ti", 0.5569, 0.1367, 0.6574], ["O", 0.584, 0.456, 0.7684], ["O", 0.6766, 0.2487, 0.9309], ["O", 0.9443, 0.6648, 0.3402], ["Ti", 0.9729, 0.9037, 0.153], ["Ti", 0.3314, 0.2523, 0.5256], ["N", 0.0546, 0.7602, 0.8325], ["N", 0.5678, 0.5328, 0.0384], ["O", 0.3322, 0.7581, 0.1589], ["O", 0.5952, 0.5105, 0.5242], ["O", 0.649, 0.7308, 0.4693], ["O", 0.6496, 0.9951, 0.3575], ["N", 0.0381, 0.7264, 0.5211], ["Ti", 0.4247, 0.8245, 0.0168], ["Ti", 0.9972, 0.6601, 0.9809], ["O", 0.4413, 0.6612, 0.3594], ["N", 0.6685, 0.2568, 0.6812], ["O", 0.56, 0.2736, 0.1384], ["N", 0.5371, 0.7098, 0.6968], ["O", 0.7478, 0.593, 0.3351], ["O", 0.8237, 0.6061, 0.0877], ["Ti", 0.1433, 0.078, 0.3671], ["Ti", 0.0565, 0.5672, 0.4448], ["Ti", 0.7915, 0.2344, 0.8057], ["O", 0.9423, 0.5301, 0.8906], ["N", 0.8085, 0.9162, 0.209], ["O", 0.1556, 0.3264, 0.0443], ["O", 0.3636, 0.5008, 0.8146], ["Ti", 0.4548, 0.3449, 0.7991], ["O", 0.943, 0.3777, 0.1256], ["Ti", 0.6298, 0.8372, 0.781], ["Y", 0.9591, 0.9414, 0.8694], ["O", 0.7566, 0.3574, 0.4735], ["N", 0.236, 0.8983, 0.3966], ["O", 0.7523, 0.4025, 0.239], ["O", 0.8493, 0.0883, 0.7752], ["Ti", 0.6586, 0.458, 0.3673], ["Ti", 0.8245, 0.6989, 0.469], ["O", 0.0501, 0.2186, 0.4045], ["Ti", 0.3617, 0.0341, 0.8352], ["Ti", 0.6238, 0.8942, 0.4888], ["Ti", 0.0887, 0.7985, 0.6649], ["N", 0.8466, 0.1109, 0.5106], ["O", 0.0261, 0.0215, 0.0432], ["Ti", 0.8819, 0.2442, 0.4164], ["Ti", 0.0046, 0.3791, 0.9685], ["O", 0.6407, 0.979, 0.6375], ["Ti", 0.2032, 0.6403, 0.1613], ["N", 0.009, 0.9582, 0.3289], ["O", 0.4106, 0.0281, 0.6663], ["Ti", 0.3213, 0.9435, 0.5519], ["Ti", 0.5264, 0.6022, 0.8365], ["O", 0.1011, 0.793, 0.193], ["N", 0.4511, 0.848, 0.4913], ["N", 0.8122, 0.8744, 0.4975], ["Ti", 0.838, 0.9841, 0.6274], ["Ti", 0.3799, 0.8222, 0.3214], ["O", 0.3556, 0.5511, 0.5473], ["O", 0.2202, 0.1019, 0.8388], ["Ti", 0.8375, 0.9985, 0.3582], ["O", 0.5955, 0.8006, 0.0972], ["O", 0.2822, 0.8856, 0.9329], ["O", 0.3271, 0.3326, 0.671], ["Ti", 0.2505, 0.502, 0.6738], ["Ti", 0.2598, 0.4526, 0.9605], ["Y", 0.7698, 0.2547, 0.1128], ["Ti", 0.4763, 0.4193, 0.1234], ["Ti", 0.671, 0.6587, 0.0496], ["Ti", 0.5005, 0.6588, 0.5368], ["N", 0.4082, 0.6987, 0.9245], ["N", 0.1816, 0.6204, 0.9819], ["N", 0.48, 0.1741, 0.8137], ["O", 0.0002, 0.9401, 0.6613], ["Ti", 0.6388, 0.9434, 0.1851], ["O", 0.7915, 0.8683, 0.7783], ["N", 0.8613, 0.3757, 0.7222], ["Ti", 0.5211, 0.184, 0.0005], ["N", 0.2046, 0.1515, 0.2367], ["N", 0.3062, 0.4894, 0.1679], ["O", 0.1472, 0.4237, 0.842], ["O", 0.9266, 0.8065, 0.0231], ["Ti", 0.9471, 0.5116, 0.709], ["O", 0.5036, 0.4433, 0.2983], ["O", 0.0387, 0.5759, 0.1422], ["O", 0.4681, 0.9285, 0.2382], ["O", 0.0908, 0.4856, 0.6021], ["Y", 0.1334, 0.3433, 0.2521], ["O", 0.2197, 0.6537, 0.7152], ["O", 0.2403, 0.871, 0.679], ["Ti", 0.8841, 0.5281, 0.2307], ["O", 0.642, 0.0713, 0.0843], ["O", 0.5253, 0.9146, 0.8773], ["O", 0.6661, 0.695, 0.8849], ["O", 0.2543, 0.107, 0.5045], ["O", 0.3945, 0.0703, 0.0126], ["N", 0.8376, 0.5819, 0.5996]]}, "run_times": ["r²SCAN and HSE06 on the channel's crystal in our DFT code (8 atoms): 227 s on 16 vCPUs (AMD EPYC).", "melt and quench of the insulator on the channel with PET-MAD, 10 runs (234 atoms): 623 to 1,504 s each on 16 vCPUs (AMD EPYC, Intel Xeon).", "r²SCAN relaxation of the stack in our DFT code, 10 runs (234 atoms): 295 to 646 s each on 16 vCPUs (Intel Xeon).", "melt, quench and vibrations of the glass with PET-MAD, on its energy's gradient, 6 runs (108 atoms): 2,384 to 2,624 s each on 4 vCPUs (Intel Xeon).", "r²SCAN relaxation of the glass in our DFT code, 6 runs (108 atoms): 149 to 499 s each on 16 vCPUs (AMD EPYC).", "levels of the glass in our DFT code, once with HSE06 and twice with dielectric-dependent PBE0, 6 runs (108 atoms): 331 to 683 s each on 16 vCPUs (AMD EPYC, Intel Xeon)."]}